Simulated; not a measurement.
{"formula": "Ag2PO4", "space_group": "P-1", "property": "relaxed structure and formation energy", "method": {"name": "r²SCAN", "program": "dft", "known_error": "On oxides and halides in our tests, it missed measured formation enthalpies by 0.07 eV per atom and volumes by 1% on average. Its competing phases and elements may have used any of our builds. Put on one zero, their energies agreed within 0.13 meV per atom in nine of ten, but about one magnetic run in fifty ended in another state."}, "notes": ["The hull is built from a list of measured and predicted phases of these elements, in the same method. Most of those were relaxed by a learned potential and then loosely by DFT, which in a few left the potential's cell as it was.", "In our tests the cohesive energies of 22 transition metals missed by 0.4 eV per atom on average, and a compound carries its elements' errors in proportion.", "A label such as Ag1 counts that element's sites, in the structure's order.", "The formation energy is relative to fcc Ag, black P (measured enthalpies usually start from red P or else from white P, which lies higher) and O₂ molecules.", "r²SCAN can choose the wrong magnetic order, or give one to a crystal that really has none."], "caution": "Some of these results are doubtful; see the notes after them.", "structure": {"cell": {"a": 6.482, "b": 6.544, "c": 9.754, "alpha": 69.01, "beta": 78.73, "gamma": 84.29}, "sites": [["Ag", "2i", 0.0348, 0.1149, 0.2226], ["Ag", "2i", 0.2022, 0.3085, 0.4938], ["Ag", "2i", 0.4082, 0.1689, 0.8484], ["Ag", "2i", 0.4545, 0.6152, 0.8595], ["P", "2i", 0.1349, 0.715, 0.1197], ["P", "2i", 0.2865, 0.8064, 0.499], ["O", "2i", 0.0911, 0.2619, 0.8084], ["O", "2i", 0.1347, 0.6464, 0.488], ["O", "2i", 0.1561, 0.7303, 0.9542], ["O", "2i", 0.2126, 0.0424, 0.4079], ["O", "2i", 0.2358, 0.4939, 0.2054], ["O", "2i", 0.2621, 0.9083, 0.1206], ["O", "2i", 0.2729, 0.7907, 0.661], ["O", "2i", 0.5079, 0.7546, 0.4278]], "relaxed_in": "r²SCAN", "before_relaxation": {"source": "a guess, made by putting other elements into another crystal's structure, and relaxing or resizing it with learned potentials", "space_group": "P-1", "cell": {"a": 6.44, "b": 6.516, "c": 9.749, "alpha": 73.08, "beta": 83.47, "gamma": 81.78}, "sites": [["Ag", "2i", 0.0321, 0.1109, 0.2245], ["Ag", "2i", 0.2069, 0.3072, 0.489], ["Ag", "2i", 0.4152, 0.1808, 0.8499], ["Ag", "2i", 0.4545, 0.6236, 0.8659], ["P", "2i", 0.1278, 0.697, 0.1207], ["P", "2i", 0.2852, 0.8001, 0.5049], ["O", "2i", 0.0943, 0.2543, 0.8182], ["O", "2i", 0.1317, 0.6417, 0.4941], ["O", "2i", 0.1412, 0.7022, 0.9593], ["O", "2i", 0.1937, 0.0319, 0.4173], ["O", "2i", 0.2302, 0.473, 0.2046], ["O", "2i", 0.2563, 0.8781, 0.1332], ["O", "2i", 0.2936, 0.8097, 0.6585], ["O", "2i", 0.4972, 0.7305, 0.4344]]}}, "values": {"formation_energy_eV_per_atom": -1.312, "energy_above_hull_meV_per_atom": 23, "cohesive_energy_eV_per_atom": 4.24, "band_gap_eV": 0.11, "gap_is_direct": true, "least_direct_gap_eV": 0.11, "density_g_per_cm3": 5.45, "volume_Å3_per_atom": 13.52, "magnetic_order": "antiferromagnetic", "kind_of_order_is_decided_in_this_method": true, "net_moment_μB_per_formula_unit": 0.0, "dimensions_of_bonding": 3, "is_polar": false, "nearest_neighbours_Å": {"P–O": 1.51, "Ag–O": 2.11}, "neighbours": {"Ag1": "6 O (4 at 2.21 to 2.24 and 2 at 2.81 to 2.85 Å) [1 more O at 3.33 Å]", "Ag2": "6 O (4 at 2.11 to 2.19, 1 at 2.61 and 1 at 2.92 Å) [1 more O at 3.22 Å]", "Ag3": "4 O (2 at 2.15 to 2.20 and 2 at 2.51 to 2.64 Å, the nearest two 177° apart) and 1 Ag at 3.01 Å [AgO₄, with angles of 84 to 177°]", "Ag4": "3 O (1 at 2.12, 1 at 2.16 and 1 at 2.34 Å) and 2 Ag at 2.76 and 3.01 Å [AgO₃, flat, with angles of 74, 114 and 171°]", "P1 and P2": "4 O at 1.51 to 1.58 Å", "O1 and O5": "1 P at 1.51 to 1.54 Å and 3 Ag (1 at 2.12 to 2.15 and 2 at 2.61 to 2.92 Å)", "O2, O3, O4 and O7": "1 P at 1.53 to 1.56 Å and 2 Ag at 2.16 to 2.34 Å", "O6": "1 P at 1.58 Å and 3 Ag (1 at 2.20, 1 at 2.23 and 1 at 2.64 Å)", "O8": "1 P at 1.53 Å and 2 Ag at 2.11 and 2.51 Å"}, "shortest_distances_of_other_pairs_Å": {"Ag–P": 3.09}, "lowest_mixture_of_other_formulas": [{"formula": "Ag3P2O7", "space_group": "C2/c", "share_of_atoms": 0.571, "formation_energy_eV_per_atom": -1.503, "structure_is_from": "OQMD"}, {"formula": "Ag3PO4", "space_group": "C2/c", "share_of_atoms": 0.381, "formation_energy_eV_per_atom": -1.234, "structure_is_by_analogy": true}, {"formula": "O2", "space_group": "C2/m", "share_of_atoms": 0.048, "formation_energy_eV_per_atom": -0.028, "structure_is_from": "the Materials Project"}], "energy_above_that_mixture_meV_per_atom": 18}, "notes_on_the_results": {"notes": ["DFT reaches this structure both by itself and after a learned potential has taken the relaxation's first steps. No distortion of lower symmetry was looked for, except any that an order of spins or orbitals brings, so the crystal may be unstable against one.", "Through its 3 to 6 O, each Ag shares edges with 1 to 3 Ag and 0 to 1 P, and corners with 2 to 5 Ag (Ag–O–Ag 72 to 126°) and 3 to 6 P. Through its 4 O, P1 shares an edge with 1 Ag, and corners with 9 Ag. Through its 4 O, P2 shares corners with 8 Ag.", "The crystal lies 23 meV per atom above another structure of this formula, one built by analogy with a form of Ag₂SO₄, in space group Fddd. That structure has a formation energy of −1.335 eV per atom and 12.8 Å³ per atom, and is listed with 14 atoms in its primitive cell. On its own mesh of k-points, that structure's gap is zero in r²SCAN (a full calculation may find another magnetic order, and a gap that differs by about 1 eV).", "The Ag₃PO₄ in the mixture lies 12 meV per atom below a measured form, which is in space group P-43n (COD 1007043).", "The band gap is direct, at the zone-boundary point k = (0, 0, 0.5). The valence bands are as high at a point near k = (0.17, −0.08, 0.17), to within 0.01 eV. Here k is in the reciprocal axes of the conventional cell.", "Without a U, the gap in r²SCAN of a compound with moments on an open d shell can be several times too narrow."]}, "run_times": {"relaxation_and_ground_state": ["The learned potential PET-MAD, first guess at the structure, which DFT may not use (28 atoms): 19 s on 4 vCPUs (Intel Xeon).", "r²SCAN single point, 25 runs: from 8 s (28 atoms, 72 k-points, light settings) to 1.7 min (28 atoms, 120 k-points, spin-polarised) on 16 vCPUs, summing to 13 min.", "r²SCAN relaxation, 5 runs (28 atoms, spin-polarised): from 26 s (48 k-points, 2 steps) to 5.1 min (120 k-points, 11 steps) on 16 vCPUs, summing to 12 min.", "r²SCAN relaxation, with its SCF unconverged (28 atoms, 48 k-points, spin-polarised): 1.9 min on 16 vCPUs (AMD EPYC).", "r²SCAN relaxation (28 atoms, 48 k-points, spin-polarised, 10 steps): 9.0 min on 32 vCPUs (AMD EPYC).", "r²SCAN single point with band energies, 3 runs (28 atoms, 120 k-points, spin-polarised): from 71 s (bands at 60 k-points) to 95 s (bands at 202 k-points) on 16 vCPUs (AMD EPYC), summing to 4.2 min.", "Together these used 13 vCPU-hours."]}}